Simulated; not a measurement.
{"formula": "NaCrSe2", "space_group": "R-3m", "property": "relaxed structure and formation energy", "method": {"name": "r²SCAN", "program": "dft", "known_error": "On compounds other than oxides and halides in our tests, it missed measured formation enthalpies by 0.06 eV per atom and volumes by 1.6% on average. Its competing phases and elements may have used any of our builds. Put on one zero, their energies agreed within 0.13 meV per atom in nine of ten, but about one magnetic run in fifty ended in another state."}, "notes": ["A learned potential took the relaxation's first steps, and DFT finished it. No distortion of lower symmetry was looked for, except any that an order of spins or orbitals brings, so the crystal may be unstable against one.", "The hull is built from a list of measured and predicted phases of these elements, in the same method. Most of those were relaxed by a learned potential and then loosely by DFT, which in a few left the potential's cell as it was.", "In our tests the cohesive energies of 22 transition metals missed by 0.4 eV per atom on average, and a compound carries its elements' errors in proportion.", "The formation energy is relative to bcc Na, antiferromagnetic bcc Cr and trigonal Se.", "r²SCAN can choose the wrong magnetic order, or give one to a crystal that really has none."], "caution": "Some of these results are doubtful; see the notes after them.", "structure": {"cell": {"a": 3.762, "c": 20.287}, "sites": [["Na", "3a", 0, 0, 0], ["Cr", "3b", 0, 0, 0.5], ["Se", "6c", 0, 0, 0.2342]], "relaxed_in": "r²SCAN", "before_relaxation": {"source": "a measured one from the Crystallography Open Database", "space_group": "R-3m", "cell": {"a": 3.732, "c": 20.396}, "sites": [["Na", "3a", 0, 0, 0], ["Cr", "3b", 0, 0, 0.5], ["Se", "6c", 0, 0, 0.2344]]}}, "values": {"formation_energy_eV_per_atom": -1.105, "energy_above_hull_meV_per_atom": 0, "cohesive_energy_eV_per_atom": 3.51, "band_gap_eV": 1.08, "gap_is_direct": false, "least_direct_gap_eV": 1.48, "density_g_per_cm3": 4.67, "volume_Å3_per_atom": 20.72, "magnetic_order": "ferromagnetic", "kind_of_order_is_decided_in_this_method": false, "net_moment_μB_per_formula_unit": 3.0, "dimensions_of_bonding": 3, "is_polar": false, "nearest_neighbours_Å": {"Cr–Se": 2.57, "Na–Se": 2.96}, "neighbours": {"Na": "6 Se at 2.96 Å [NaSe₆ octahedron, angles 79 to 101°]", "Cr": "6 Se at 2.57 Å [CrSe₆ octahedron, angles 86 to 94°]", "Se": "3 Cr at 2.57 Å and 3 Na at 2.96 Å"}, "shortest_distances_of_other_pairs_Å": {"Na–Na": 3.76, "Cr–Cr": 3.76}, "lowest_mixture_of_other_formulas": [{"formula": "Na2Cr3Se6", "space_group": "C2/m", "share_of_atoms": 0.458, "formation_energy_eV_per_atom": -0.987, "structure_is_from": "the Materials Project"}, {"formula": "Cr3Se4", "space_group": "C2/m", "share_of_atoms": 0.292, "formation_energy_eV_per_atom": -0.826, "structure_is_from": "the Materials Project"}, {"formula": "Na2Se", "space_group": "Fm-3m", "share_of_atoms": 0.25, "formation_energy_eV_per_atom": -1.266, "structure_is_from": "the Materials Project"}], "energy_above_that_mixture_meV_per_atom": -96}, "measured": ["Measured at 300 K: a = 3.732 Å and c = 20.396 Å (Engelsman et al., Journal of Solid State Chemistry, 1973; COD 9012111). The relaxed volume is 1.1% larger. In the measured cell, the relaxed fractional coordinates put every atom within 0.01 Å of its measured place.", "The measured magnetic order is antiferromagnetic, in ferromagnetic layers stacked antiparallel along c, at 4.2 K, by neutron diffraction, on a powder (Engelsman et al., Journal of Solid State Chemistry, 1973).", "The measured Néel temperature is 39 K, by magnetic susceptibility, on a single crystal (Huang et al., arXiv:2210.03420, 2022).", "The measured direction of the moments is in the basal plane, at 4.2 K, by neutron diffraction, on a powder (Engelsman et al., Journal of Solid State Chemistry, 1973).", "A real order can be non-collinear, or repeat over a longer distance than any of the few arrangements that are calculated.", "Measured: saturation moment per atom 0.75 μB (single crystal, in a saturating field, 2 K, SQUID magnetometry).", "Measured: volume 20.50 Å³/atom (300 K, diffraction).", "Measured: volume 20.34 Å³/atom (4 K, diffraction)."], "notes_on_the_results": {"notes": ["Through its 6 Se, Na shares edges with 6 Na and 6 Cr, and corners with 6 Cr. Through its 6 Se, Cr shares edges with 6 Na and 6 Cr, and corners with 6 Na.", "Another structure of this formula, one built by analogy with a form of RbCrSe₂, in space group R3m, lies 18 meV per atom above the crystal.", "The relaxed crystal is itself among the listed phases, one from the Materials Project, and the Materials Project or the COD lists a sample in its space group.", "The magnetic order is undecided, since the lowest states are too close to rank with confidence.", "The gap depends on the order: in r²SCAN and on the same k-points, another state, with opposed spins and no net moment, has a gap that is 0.25 eV wider.", "The band gap is indirect, from Γ to a point near k = (0.25, 0, 1). Both edges of the gap belong to the majority spin. The least direct gap within one spin lies at a point near k = (0.21, 0, 0.83). Here k is in the reciprocal axes of the conventional cell.", "Without a U, the gap in r²SCAN of a compound with moments on an open d shell can be several times too narrow."]}, "run_times": {"relaxation_and_ground_state": ["r²SCAN single point, 14 runs: from 4 s (4 atoms, 108 k-points, light settings) to 11 s (16 atoms, 32 k-points, spin-polarised, light settings) on 4 vCPUs (AMD EPYC), summing to 96 s.", "r²SCAN single point (16 atoms, 64 k-points, spin-polarised, light settings): 6 s on 16 vCPUs (AMD EPYC).", "r²SCAN relaxation (4 atoms, 108 k-points, spin-polarised, 5 steps): 9 s on 4 vCPUs (AMD EPYC).", "r²SCAN single point with band energies, 2 runs (4 atoms, 512 k-points, spin-polarised): 10 s (bands at 45 k-points) and 13 s (bands at 95 k-points) on 4 vCPUs (AMD EPYC).", "Together these used 10 vCPU-minutes."]}}